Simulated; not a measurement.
{"formula": "Na3Fe2Se4", "space_group": "Pnma", "property": "a calculation that gave no result", "of": {"calculation": "magnetocrystalline anisotropy", "settings": {"functional": "r2SCAN", "self-consistent": false}}, "method": {"name": "magnetocrystalline anisotropy, for the crystal as relaxed in r²SCAN", "program": "dft"}, "notes": ["The remaining notes are on the crystal's structure and ground state.", "r²SCAN can choose the wrong magnetic order, or give one to a crystal that really has none."], "caution": "The crystal's structure or ground state is in some doubt; see the notes after the results.", "structure": {"cell": {"a": 6.939, "b": 10.908, "c": 11.189}, "sites": [["Na", "4c", 0.073, 0.25, 0.2402], ["Na", "8d", 0.037, 0.0851, 0.8547], ["Fe", "8d", 0.0437, 0.1188, 0.5298], ["Se", "4c", 0.3029, 0.25, 0.462], ["Se", "4c", 0.3685, 0.25, 0.8363], ["Se", "8d", 0.1731, 0.5572, 0.6319]], "relaxed_in": "r²SCAN", "starting_structure": "a measured one from the Crystallography Open Database"}, "ground_state": {"method": "r²SCAN", "program": "dft", "energy_above_hull_meV_per_atom": 0, "magnetic_order": "antiferromagnetic"}, "notes_on_the_results": {"notes": ["The anisotropy is not settled, since the spins' response to spin–orbit coupling comes out unstable. An unstable response may be the method's fault, or the calculated collinear order may be no minimum.", "The remaining notes are on the crystal's structure and ground state.", "Against the structure on which the magnetic orders were first compared, the lowest one's relaxation strains the crystal by up to 1.5% and shifts atoms by up to 0.15 Å.", "Without a U, the gap in r²SCAN of a compound with moments on an open d shell can be several times too narrow."]}, "run_times": {"this_calculation": ["r²SCAN single point with force-theorem magnetic anisotropy, stopped by an error, 3 runs (36 atoms, 18 k-points, spin-polarised): 3.8 to 5.9 min each on 16 vCPUs, summing to 15 min."]}}